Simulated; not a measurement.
{"step": "SiFCH3* → CH3* + SiF*", "face": "CoSi₂(111)", "about": "Part of a network of reactions for the thermal atomic layer deposition of CoSi2 on itself. The slab was cut from the crystal at rev-vdW-DF2's lattice (a = 5.349 Å), and is 10.7 Å thick, with its lowest 50% of atoms held and Si outermost. In rev-vdW-DF2 it had the lowest surface energy of 18 endings of 9 low-index faces that aren't polar, each in its smallest cell, at chemical potentials midway between those of the film's equilibria with its two neighbouring solids. In rev-vdW-DF2's tests of this slab with Cl, CO and an adatom, a finer k-mesh than the energies' moved an energy of adsorption by up to 0.02 eV (1.6%), a wider cell (where the site was the same) by 0.01 eV (1.2%), and more held layers by 0.09 eV (7.5%), where the percentages are of those energies' mean size.", "method": "Plane-wave PAW DFT in our DFT code. rev-vdW-DF2 made the structures and vibrations, from starts that learned potentials proposed, and r²SCAN+rVV10, optB88-vdW and RPBE are single points on those structures. optB88-vdW is close kin to rev-vdW-DF2, so their agreement shows little, and RPBE has no dispersion, so it binds large fragments too weakly. A star marks what is adsorbed. Each fragment is alone in its cell on a clean face, where a film that grows is crowded and rough. Energies are electronic, with no zero-point energy unless they say so. The slab is Co36Si72, with its lowest 54 atoms held, in a cell of 1.12 nm² by 27.5 Å, with a dipole correction. Its k-mesh is 2×2 shifted for structures and 3×3 shifted for energies, which are extrapolated from a Gaussian smearing of 0.2 eV. Each energy had a search for lower electronic states. rev-vdW-DF2's also tested for a magnet, and the other methods have spin only where it found one. Wavenumbers are with the slab held still, so by the reduced mass the stretch of a bond to one of its atoms is too low, by up to about half where that atom is much the lighter. Reactants and products are each at their lowest found, and apart, from runs that aren't among those timed here. Atoms count as bonded within 1.22 times the sum of their covalent radii plus 0.1 Å, and hollows of different stacking aren't told apart.", "search": "The learned potential PET-MAD began 18 scans and 40 guesses with the bonds half made, and refined the lowest, which it also tried at 24 other places. Another learned potential climbed from 32 copies of the lowest tops. DFT tried 2 of the lowest paths, and a lower one may exist. Moves between sites and conformers are taken to be faster than the step. One calculator jumped between all these structures, which is the likely cause of any warning on its trajectory's energy.", "known_errors": ["Against 15 barriers of small molecules on Ru, Rh, Ir and NiAl, derived from measurements (three are those of functionals that match molecular beams, one of them RPBE), the mean absolute error was 0.41 eV (46% of the mean size) in rev-vdW-DF2, 0.50 (55%) in r²SCAN+rVV10, 0.35 (39%) in optB88-vdW and 0.16 (18%) in RPBE. On average rev-vdW-DF2 put the 7 from the gas 0.56 eV (77%) too low, the 5 splittings on the surface 0.29 eV (31%) too low and the 3 recombinations 0.28 eV (22%) too high. In rev-vdW-DF2, 29 differences between them of over 0.2 eV (0.87 on average) were 58% off, and 86% had the right sign. So rev-vdW-DF2 missed our pass mark (0.2 eV and 25%, with differences under 50% off and 85% right in sign). RPBE met it. Trends between faces are barely tested. No measured case had a halogen, a precursor or a large ligand, or was on Mo or a silicide.", "A random 162 steps were searched again on PET-MAD alone, about three times as hard and from another seed. In rev-vdW-DF2 its top was over 0.1 eV lower (about 14% of a typical barrier) in 24, and that much higher in 11. Only 10 of the lower ones were converged saddles that lead to the products, and those were at most 0.5 eV lower.", "As a test of the program alone, VASP made r²SCAN+rVV10 single points on the same structures for 1099 steps of smaller fragments without spin. Its barriers differed from our DFT code's by a mean 0.004 eV (0.6% of their mean size), and by at most 0.03."], "outcome": "The top is a saddle that was converged on DFT's forces, with a negative curvature along its mode. DFT relaxations from its two sides gave the structures before and after it. Those could stop at 0.05 eV/Å, so either may be a shelf and no true minimum.", "top_above_the_reactants_eV": {"rev-vdW-DF2": 1.36, "r²SCAN+rVV10": 1.39, "optB88-vdW": 1.41, "RPBE": 1.44, "range": "0.08 eV, 6% of their mean size (0.05 eV without RPBE)"}, "reaction_energy_eV": {"rev-vdW-DF2": 0.17, "r²SCAN+rVV10": -0.05, "optB88-vdW": 0.3, "RPBE": 0.07, "range": "0.35 eV, 237% of their mean size (0.35 eV without RPBE)", "signs": "differ"}, "rates": {"about": "By transition-state theory, at kT/h over the highest in free energy of the top and the two sides, with no tunnelling, diffusion or count of equivalent paths. Where two fragments meet, a constant is per site, and is to be multiplied by both coverages. The adsorbate's atoms vibrate harmonically on a rigid slab, with imaginary modes and those under 50 cm⁻¹ raised to that, which understates the entropy of what is loosely bound.", "°C": [200, 300, 400], "forward": {"rev-vdW-DF2_zero_point_change_to_the_top_eV": -0.05, "rev-vdW-DF2_prefactor_over_the_top_at_300_°C_per_s": "2.0e+12", "log10_rate_constant_per_s": {"rev-vdW-DF2": [-1.7, 0.8, 2.5], "r²SCAN+rVV10": [-2.0, 0.5, 2.3], "optB88-vdW": [-2.2, 0.3, 2.1], "RPBE": [-2.6, 0.1, 1.9], "range": [0.9, 0.7, 0.6], "range_without_RPBE": [0.5, 0.5, 0.4]}}, "backward": {"rev-vdW-DF2_zero_point_change_to_the_top_eV": -0.04, "rev-vdW-DF2_prefactor_over_the_top_at_300_°C_per_s": "5.2e+12", "log10_rate_constant_per_s": {"rev-vdW-DF2": [0.5, 2.6, 4.1], "r²SCAN+rVV10": [-2.2, 0.4, 2.3], "optB88-vdW": [1.2, 3.3, 4.7], "RPBE": [-1.5, 1.0, 2.7], "range": [3.4, 2.9, 2.4], "range_without_RPBE": [3.4, 2.9, 2.4]}}}, "in_rev-vdW-DF2": {"apart": {"SiFCH3*": "Si to 1 Co and 1 Si", "CH3*": "C to 1 Si", "SiF*": "Si to 3 Co and 4 Si"}, "along_the_path": {"before": {"eV_against_the_top_on_the_structures_mesh": -1.35, "parting_C1–Si5_Å": 1.87, "bonded": "Si to 1 Co and 1 Si"}, "top": {"eV_against_the_top_on_the_structures_mesh": 0.0, "parting_C1–Si5_Å": 2.28, "bonded": "C to 1 Si; Si to 1 Co and 2 Si"}, "after": {"eV_against_the_top_on_the_structures_mesh": -0.55, "parting_C1–Si5_Å": 3.5, "bonded": "C to 1 Si; Si to 1 Co and 2 Si"}}, "at_the_top": {"bonds_to_the_slab_Å": {"C1–Si(s)": [2.11], "Si5–Co(s)": [2.13], "Si5–Si(s)": [2.37, 2.56]}, "own_bonds_Å": {"C1–H2": 1.1, "C1–H3": 1.1, "C1–H4": 1.11, "C1–Si5": 2.28, "Si5–F6": 1.61}, "bader_charge_e": -0.18, "bader_charges_e": {"C1": -0.72, "H2": 0.06, "H3": 0.08, "H4": 0.04, "Si5": 1.21, "F6": -0.85}, "work_function_eV": {"clean": 5.15, "with_it": 4.75}, "d_band_centre_of_the_bonded_atoms_when_clean_eV": -1.26, "largest_move_of_a_slab_atom_Å": 0.17, "wavenumbers_cm-1": "244i 93 100 133 186 212 285 297 380 569 689 844 1189 1355 1376 2882 2941 3025", "structure_Å": "C1 0.00 0.00 2.18; H2 -0.88 -0.15 2.82; H3 0.20 1.08 2.11; H4 0.91 -0.38 2.68; Si5 -0.05 -2.15 1.41; F6 -0.72 -2.60 2.80; Si(s) -0.39 0.02 0.10; Co(s) -0.50 -2.19 -0.67; Si(s) 1.58 -3.31 0.15"}}, "run_times": ["a search for a fragment's poses with the learned potential PET-MAD (114 atoms): 1,066 s on 16 vCPUs (Intel Xeon).", "a search for a step's saddles with the learned potential PET-MAD (114 atoms): 2,339 s on 16 vCPUs (AMD EPYC).", "rev-vdW-DF2 search for a saddle and its ends in our DFT code, with the learned potential PET-MAD choosing the steps (114 atoms): 826 s on 16 vCPUs (AMD EPYC).", "rev-vdW-DF2 relaxation of a slab in our DFT code (108 atoms): 32 s on 16 vCPUs (AMD EPYC).", "rev-vdW-DF2 single point on a slab in our DFT code, with a search for lower electronic states, 3 runs (108 to 114 atoms): 19 to 412 s each on 16 vCPUs (AMD EPYC, Intel Xeon).", "r²SCAN+rVV10 single point on a slab in our DFT code, with a search for lower electronic states, 2 runs (108 to 114 atoms): 115 to 259 s each on 16 vCPUs (AMD EPYC, Intel Xeon).", "optB88-vdW single point on a slab in our DFT code, with a search for lower electronic states, 2 runs (108 to 114 atoms): 45 to 220 s each on 16 vCPUs (AMD EPYC, Intel Xeon).", "RPBE single point on a slab in our DFT code, with a search for lower electronic states, 2 runs (108 to 114 atoms): 34 to 81 s each on 16 vCPUs (AMD EPYC, Intel Xeon).", "searches for saddles and their ends with a learned potential, and not DFT (114 atoms): 12 s on one shared H100.", "rev-vdW-DF2 force constants of an adsorbate by finite differences in our DFT code (114 atoms): 565 s on 16 vCPUs (AMD EPYC)."]}